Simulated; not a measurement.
{"formula": "Li2NH", "space_group": "Pnma", "property": "refractive index and optical absorption", "method": {"name": "r²SCAN by independent particles, moved to HSE06's gap, without excitons, local fields, phonons or spin–orbit coupling", "program": "dft", "known_error": "In our tests on 54 crystals with direct gaps over 1.2 eV, it missed the refractive index measured below the gap by 3% on average, while Abbe numbers were about a quarter too high, and absorption near the edge was often only half the measured."}, "notes": ["The onsets share the error of HSE06's gap. In our tests on 150 semiconductors to which it gave 1 to 4 eV, HSE06 missed the measured gap by 0.3 eV on average, and was up to about 1 eV too narrow in ionic ones.", "The remaining notes are on the crystal's structure and ground state.", "The gap in r²SCAN is typically 20 to 30% too narrow, by our tests."], "caution": "The crystal's structure or ground state is in some doubt; see the notes after the results.", "values": {"refractive_index_at_long_wavelengths": 1.82, "electronic_permittivity": 3.31, "refractive_index_at_589_nm": 1.87, "refractive_index_at_589_nm_by_polarisation": {"along a": 1.9, "along b": 1.83, "along c": 1.87}, "birefringence_at_long_wavelengths": 0.076, "birefringence_at_589_nm": 0.07, "abbe_number": 24, "onset_of_direct_absorption_at_1_per_μm_eV": 3.79, "onset_above_band_gap_eV": 0.04, "onset_of_direct_absorption_at_10_per_μm_eV": 5.35, "direct_absorption_at_589_nm_per_μm": 0, "efficiency_of_an_ideal_solar_cell_0.5_μm_thick_by_direct_absorption_percent": 0.3}, "structure": {"cell": {"a": 5.914, "b": 3.477, "c": 6.209}, "sites": [["Li", "4c", 0.12, 0.25, 0.0752], ["Li", "4c", 0.1599, 0.25, 0.7134], ["N", "4c", 0.2899, 0.25, 0.3967], ["H", "4c", 0.1158, 0.25, 0.396]], "relaxed_in": "r²SCAN", "starting_structure": "a calculated one from the Alexandria database"}, "ground_state": {"method": "r²SCAN", "program": "dft", "energy_above_hull_meV_per_atom": 26, "magnetic_order": "none"}, "notes_on_the_results": {"notes": ["Every transition is moved up by 0.75 eV, which makes the least direct gap 3.75 eV, as in HSE06. That is also its band gap.", "The transition across r²SCAN's least direct gap, at Γ, is allowed: its Kane energy 2|p|²/m is 1.25 eV, as a mean over polarisations (0.00 along a, 3.8 along b and 0.00 along c). Another strong transition lies only 0.11 eV higher, and isn't counted.", "Some polarisation reaches 1 per μm at 3.75 eV, and at 4.69 eV all of them do, a spread of 0.94 eV. By axis, it is first reached at 4.69 eV along a, 3.75 eV along b and 3.85 eV along c.", "Up to 11 eV, the mean ε₂, smoothed by 0.1 eV, has peaks of 3.2 at 6.5 eV, 3.6 at 7.3 eV and 3.7 at 9.7 eV.", "The remaining notes are on the crystal's structure and ground state.", "The crystal lies 26 meV per atom above another structure of this formula, one from the Materials Project in space group Pnma too but with its atoms arranged differently."]}, "run_times": {"this_property": ["HSE06 single point with band energies (16 atoms, 72 k-points, bands at 2 k-points): 11 s on 16 vCPUs (Intel Xeon).", "r²SCAN single point with independent-particle optics (16 atoms, 128 k-points, 59 bands, k·p interpolation between the k-points): 31 s on 4 vCPUs (Intel Xeon).", "r²SCAN single point with independent-particle optics (16 atoms, 128 k-points, 1 k-point for the optics, 22 empty bands): 11 s on 4 vCPUs (Intel Xeon).", "Together these used 5.7 vCPU-minutes."]}}